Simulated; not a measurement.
{"formula": "NdOCl", "space_group": "P4/nmm", "property": "point defect", "of": {"defect": "Mg on Nd's site"}, "method": {"name": "HSE06 supercell at one k-point, with the atoms held where r²SCAN left them after a search in PBEsol, and corrected for its size", "program": "VASP 6.6.1, with our DFT code for the band gap and the permittivities, and pydefect 0.10.1 for the correction", "known_error": "Only two deep acceptors' levels were checked, which were 0.06 and 0.13 eV deeper than measured; it binds localised holes less deeply than our study in r²SCAN, by up to 2 eV in the widest gaps."}, "notes": ["Charges from +3 to −1 were calculated, in a supercell of 48 atoms whose images lie 10.6 Å apart. There, at one mean-value k-point, away from Γ, VASP relaxed 15 defect structures with PBEsol, and then, with r²SCAN, the best at each charge that the defect held. A relaxation stops, often at its first step in the second functional, once it is predicted to gain under 4 meV more in the first or 8 meV in the second, and that gain is counted. One that runs out of steps may have up to 50 meV left. The size correction (after Kumagai and Oba) uses a static permittivity of 10.1 to 15.4 by axis.", "This Mg has no valence electron left to give once the defect's charge is −1, so at +1 the further holes are on the host's atoms. Only the nearest neighbours are listed, so longer bonds may be left out.", "The remaining notes are on the crystal's structure and ground state.", "Nd is calculated as trivalent, with its 4f electrons held in the core, so their moment and levels are left out. Its PAW file is pslibrary's, regenerated with an added f projector that was set by agreement with VASP.", "The gap in r²SCAN is usually too narrow, but the 4f levels that are left out, above all Pr's and Tb's, can really lie inside a wide gap, and make the real one narrower still."], "caution": "Some of these results are doubtful; see the notes after them.", "values": {"host_band_gap_eV": 6.07, "stable_charges": null, "transition_levels": [{"charges": "+2/+1", "above_valence_band_eV": null, "below_conduction_band_eV": null}, {"charges": "+1/-1", "above_valence_band_eV": null, "below_conduction_band_eV": null}]}, "structure": {"origin_choice": 2, "cell": {"a": 4.051, "c": 6.805}, "sites": [["Nd", "2c", 0.25, 0.25, 0.1739], ["O", "2a", 0.75, 0.25, 0], ["Cl", "2c", 0.25, 0.25, 0.6284]], "relaxed_in": "r²SCAN", "starting_structure": "a measured one from the Crystallography Open Database"}, "ground_state": {"method": "r²SCAN", "program": "our DFT code", "energy_above_hull_meV_per_atom": 0, "magnetic_order_without_4f_moments": "none"}, "notes_on_the_results": {"notes": ["VASP then ran HSE06 on four of the defect's structures and on the perfect cell, with the atoms held. Those are the states that were stable in r²SCAN or might become so, and the hybrid hasn't tested any other charge. The valence-band top is the perfect cell's highest level, moved by r²SCAN's step from its k-point to the true top, and the gap of 6.1 eV is HSE06's by our DFT code. The 4f electrons of Nd are held in the core, so any band edge, level or trapping that they would bring is left out.", "As the Fermi level rises through the gap, the defect's charge seems to go from +2 to +1, then −1. (+2/+1) isn't settled, and came out 0.66 eV above the valence-band top and 5.40 eV below the conduction-band bottom. (+1/−1) isn't settled: at a charge of 0, the study in r²SCAN, with self-interaction taken out, traps its hole, and the hybrid binds it less than that study does, and by under 0.6 eV if at all, on a structure from that study. Whatever that state's energy, the charges +1 and −1 cross 0.86 eV above the valence-band top and 5.21 eV below the conduction-band bottom, so the acceptor level is at least that deep. The charge of +1 may not be stable at all, since the state at a charge of 0 may lie lower.", "Counting from the valence-band top, the study from r²SCAN's energies, in the same gap, has (+2/0) at 0.76 eV; (0/−1) at 1.02 eV. That study's energy at a charge of 0 isn't plain r²SCAN's, whose self-interaction tends to spread a carrier. The trapped hole's energy is taken from its orbital, as calculated in the same structure without that carrier.", "At a charge of −1, it has 4 O at 2.04 Å, where Nd had 4 O at 2.35 Å and 5 Cl at 3.09 to 3.16 Å (of which 5 Cl are now 3.66 to 4.00 Å away), and lies 0.8 Å off the site. At a charge of +1, it has 4 O at 1.98 to 2.10 Å and 3 Cl at 2.82 to 3.32 Å, where Nd had 4 O at 2.35 Å and 5 Cl at 3.09 to 3.16 Å (of which 2 Cl are now 3.53 to 3.94 Å away), and lies 0.5 Å off the site, and two O have formed a bond of 1.54 Å. At a charge of +2, with one unpaired electron and 87% of the atoms' spin on two O, it has 4 O at 1.98 to 2.23 Å and 4 Cl at 2.58 to 3.24 Å, where Nd had 4 O at 2.35 Å and 5 Cl at 3.09 to 3.16 Å (of which 1 Cl is now 3.92 Å away), and lies 0.6 Å off the site, and 2 O atoms have moved 0.7 to 0.8 Å towards the defect's site, and two O have formed a bond of 1.40 Å.", "At a charge of +2, HSE06 leaves a force of 2.4 eV/Å, net of any in the perfect cell, on an atom, so that state might gain up to some tenths of an eV by relaxing. With self-interaction taken out, the study in r²SCAN traps a hole 1.02 eV from the valence-band top, at a charge of 0. Methods can differ by half an eV or more on such a carrier, even on one structure.", "These further numbers aren't settled. A state at a charge of 0 isn't counted, since a carrier is bound less than in r²SCAN with its self-interaction taken out. If it is counted, then by HSE06's own states, at +2, +1, 0 and −1, the metastable (0/−1) lies 0.54 eV above the valence-band top.", "HSE06 often makes so wide a gap too narrow, by a few tenths of an eV or, in the widest, by over 2 eV, so levels may lie further from one edge or both than is given, and one just inside the true gap may be missed."]}, "run_times": {"this_property": ["Our DFT code, r²SCAN single point (6 atoms, 96 k-points): 6 s on 4 vCPUs (AMD EPYC).", "Our DFT code, HSE06 single point with band energies (6 atoms, 75 k-points, bands at 5 k-points): 35 s on 16 vCPUs (AMD EPYC).", "Our DFT code, r²SCAN single point with band energies (6 atoms, 245 k-points, bands at 4 k-points): 8 s on 4 vCPUs (AMD EPYC).", "Our DFT code, r²SCAN DFPT Γ-point phonons, permittivity and Born charges with their ground state (6 atoms, 96 k-points, 384-point k-mesh for the field's response in a reduced basis, 864-point k-mesh for the sum of the electric susceptibility): 1.7 min on 4 vCPUs (Intel Xeon 6975P-C).", "pydefect, finite-size charge corrections, 27 runs: 2 to 3 s each on 4 vCPUs, summing to 57 s.", "Its runs, timed or not, include those on the perfect crystal, and the semilocal search for the defect's structures."]}}